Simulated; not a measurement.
{"formula": "Ag2HgGeSe2S2", "space_group": "C2", "property": "Pockels effect", "method": {"name": "r²SCAN perturbation theory for χ⁽²⁾, the Raman tensors and the Born charges, and r²SCAN+rVV10 finite displacements for the vibrations at Γ, in a clamped cell at 0 K and at low optical frequency", "program": "The DFT code, with our own scripts for combining those by Veithen, Gonze and Ghosez's formula", "known_error": "The error of these figures isn't known, since our tests against measurement counted no such run."}, "notes": ["The values leave out spin–orbit coupling.", "The remaining notes are on the crystal's structure and ground state.", "r²SCAN+rVV10 puts Cu's and Ag's filled d levels too high, so such a compound's gap is typically 0.6 to 1.1 eV too narrow, and can close."], "caution": "Some of these results are doubtful; see the notes after them.", "structure": {"cell": {"a": 12.978, "b": 5.687, "c": 5.764, "beta": 115.45}, "sites": [["Ag", "4c", 0.2427, 0, 0.2915], ["Hg", "2a", 0, 0.3998, 0], ["Ge", "2b", 0, 0.9313, 0.5], ["Se", "4c", 0.1313, 0.1796, 0.829], ["S", "4c", 0.1072, 0.7241, 0.3598]], "relaxed_in": "r²SCAN+rVV10", "starting_structure": "a calculated one from the Open Quantum Materials Database"}, "values": {"largest_r_pm_per_V": null, "largest_n3r_pm_per_V": null, "largest_n3r_over_the_permittivity_along_the_field_pm_per_V": null}, "ground_state": {"method": "r²SCAN+rVV10", "program": "dft", "energy_above_hull_meV_per_atom": 21, "magnetic_order": "none"}, "notes_on_the_results": {"notes": ["This run failed a check, so its figures are only in these notes, as calculated, and aren't given as values. In r²SCAN+rVV10 the least direct gap is only 0.51 eV, under our limit of 0.7 eV, below which a response of third order depends strongly on the gap, and may not be converged.", "The electrons' response keeps r²SCAN's own gap, which is about 0.5 eV on its k-mesh, though a mesh can miss the band edges. The cell is clamped, as above its acoustic resonances, so the part that a piezoelectric strain adds is left out.", "r in pm/V, with its electrons' and its ions' parts in brackets, and x along a, y along b and z normal to both: r₄₃ = −18.2 (−8.21, −9.98), r₃₂ = −16.0 (−7.96, −8.01), r₂₂ = −10.9 (−8.66, −2.28), r₁₂ = −5.56 (−5.88, +0.32), r₄₁ = −5.16 (−2.25, −2.91), r₅₂ = −4.91 (−2.20, −2.71), and the other independent entries are smaller.", "The largest coefficient for any polarisation of the light and direction of the field is 24.2 pm/V, for light polarised at θ = 44° from z and φ = 73° from x, and a field at θ = 41° from z and φ = 68° from x. The clamped permittivity along that field is 16.3.", "Of that coefficient, taken as positive, the electrons give +12.7 pm/V and the ions +11.5. The ions' largest parts come from the vibrations at 23 cm⁻¹ (+4.73 pm/V, with its kinetic energy 46% on Hg, 36% on Ag and 15% on Se), 26 cm⁻¹ (+1.92 pm/V, with 50% on Ag, 38% on Hg and 10% on Se) and 41 cm⁻¹ (+1.89 pm/V, with 55% on Hg, 14% on Ag, 14% on Se and 14% on Ge).", "The electrons' refractive index n at low frequency is 2.910 for light polarised at θ = 77° from z and φ = 180° from x; 2.979 along b; 3.024 at θ = 13° from z and φ = 0° from x (x lies along a, and z is normal to a and b). A field E changes the refractive index n by −n³rE/2.", "The product n³r reaches 656 pm/V, for about the same light and field as r.", "The ratio of n³r to the clamped permittivity along the field reaches 41.1 pm/V, for light polarised at θ = 44° from z and φ = 72° from x, and a field at θ = 45° from z and φ = 44° from x. There n is 3.004, the clamped permittivity is 15.3, and r is 23.2 pm/V, of which the electrons give +12.2 pm/V and the ions +10.9. The ions' largest parts come from the vibrations at 23 cm⁻¹ (+4.66 pm/V, with its kinetic energy 46% on Hg, 36% on Ag and 15% on Se) and 41 cm⁻¹ (+2.04 pm/V, with 55% on Hg, 14% on Ag, 14% on Se and 14% on Ge).", "The remaining notes are on the crystal's structure and ground state.", "The crystal's relaxation moved far from the starting structure."]}, "run_times": {"this_property": ["r²SCAN DFPT Raman tensors and χ⁽²⁾ with their ground state (8 atoms, 4×4×4 k-mesh, 9×9×9 k-mesh for the density and further k-points of its own for the field's response): 11 min on 16 vCPUs (AMD EPYC).", "r²SCAN+rVV10 finite-difference Γ-point phonons with their ground state (8 atoms, 200 k-points): 3.1 min on 16 vCPUs (AMD EPYC).", "r²SCAN DFPT permittivity and Born charges with their ground state (8 atoms, 200 k-points, further k-points of its own for the field's response): 72 s on 16 vCPUs (AMD EPYC).", "Together these used 4.0 vCPU-hours."]}}